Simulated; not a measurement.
{"formula": "InAl(BO3)2", "space_group": "R-3", "property": "large polarons", "method": {"name": "r²SCAN, by Fröhlich's model and Feynman's solution of it, from the band masses, the Born charges and the vibrations at Γ", "program": "dft", "known_error": "In our tests on six simple semiconductors and halides, the electrons' coupling lay within 20% of the value that follows from measurements in five (listed by Devreese, arXiv:cond-mat/0004497) and was half of it in CuCl (whose measured phonon we took from memory), and holes, edges of d or f bands and compounds of Pb, Bi or Po weren't tested."}, "notes": ["Spin–orbit coupling is left out. Where an edge is made of the levels of In, other than s levels, it can change that carrier's mass severalfold, and the other values change with the mass.", "Masses are in electron masses, at the polar phonons' energy from each band edge, and α is the Fröhlich coupling. The model leaves out short-range forces, which can trap a carrier whatever its α.", "Here k is in the reciprocal vectors of the cell that is given.", "The remaining notes are on the crystal's structure and ground state.", "The gap in r²SCAN is typically 20 to 30% too narrow, by our tests."], "structure": {"cell": {"a": 4.647, "c": 14.637}, "sites": [["In", "3a", 0, 0, 0], ["Al", "3b", 0, 0, 0.5], ["B", "6c", 0, 0, 0.2421], ["O", "18f", 0.0233, 0.387, 0.9103]], "relaxed_in": "r²SCAN", "starting_structure": "a calculated one, made by putting other elements into a structure from the Materials Project or the Crystallography Open Database and relaxing it with the learned potential PET-OMat"}, "values": {"electron_frohlich_coupling": 2.11, "electron_polaron_binding_meV": 173, "electron_polaron_mass_m_e": 0.96, "hole_frohlich_coupling": 4.94, "hole_polaron_binding_meV": 424, "hole_polaron_mass_m_e": null, "mean_longitudinal_polar_phonon_meV": 80}, "ground_state": {"method": "r²SCAN", "program": "dft", "energy_above_hull_meV_per_atom": 0, "magnetic_order": "none"}, "notes_on_the_results": {"notes": ["ε∞ is 3.27 and ε₀ is 8.76, and 1/ε∞ − 1/ε₀, as a mean over directions, is 0.192. The longitudinal polar modes that screen most lie between 31 and 175 meV. One mean stands for them only roughly.", "Electrons, at Γ: the conductivity mass is 0.63, and α uses ⟨√m⟩² = 0.64. Summed over the polar modes, α is 2.11, and with a mean phonon of 79 meV the length √(ħ/2mω) is 8.6 Å. The polaron is bound by 173 meV, and its mass is 0.96.", "Holes, at the zone-boundary point k = (0.5, 0, 0.5): the conductivity mass is 2.9, and α uses ⟨√m⟩² = 3.5. Summed over the polar modes, α is 4.94, and with a mean phonon of 80 meV the length √(ħ/2mω) is 3.7 Å. The polaron is bound by 424 meV, and its mass is 16. With the band's anisotropy, the coupling is taken to add to the polaron's mass as α = 5.62 would in a round band. By direction and band, the masses run from about 1.8 to 9.0 or more, so one mass stands for them only roughly. The polaron's mass counts as no value, since at so strong a coupling it rises steeply with any error in α, and the carrier may trap itself. Another valley at Γ, 0.07 eV further from the gap, is left out."]}, "run_times": {"this_property": ["r²SCAN DFPT Γ-point phonons, permittivity and Born charges with their ground state (10 atoms, 100 k-points, further k-points of its own for the field's response): 6 s on 16 vCPUs (AMD EPYC).", "r²SCAN single point with band energies, 4 runs (10 atoms, 100 k-points): from 5 s (bands at 3 k-points) to 15 s (bands at 189 k-points) on 4 vCPUs (Intel Xeon), summing to 34 s.", "Together these used 3.9 vCPU-minutes."]}}